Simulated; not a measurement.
{"formula": "TaVO5", "space_group": "P2_1/c", "property": "point defect", "of": {"defect": "W on Ta's site", "site": ["Ta", "4e", 0.0587, 0.2472, 0.3578]}, "method": {"name": "DD-RSH-CAM supercell at one k-point, with the atoms held where r²SCAN left them after a search in PBEsol, and corrected for its size", "program": "VASP 6.6.1, with our DFT code for the band gap and the permittivities, and pydefect 0.10.1 for the correction", "known_error": "Seventeen donors' levels were 0.19 eV from measured ones on average, but the six deeper than 0.1 eV were 0.4 off and the worst 1.7."}, "notes": ["Each charge's spin was chosen at a k-point that splits degenerate levels, and in PBEsol unless another came close there, so a higher one may be the true one. Only the nearest neighbours are listed, so longer bonds may be left out.", "Spin–orbit coupling is left out, though it is strong in the 5d shell of W, so any level or spin that involves that shell is less sure.", "The remaining notes are on the crystal's structure and ground state.", "In our tests on thirteen oxides of pentavalent V, the gap in r²SCAN was from 13% narrower than the measured one to 30% wider, and more often wider."], "caution": "Some of these results are doubtful; see the notes after them.", "values": {"host_band_gap_eV": 5.13, "stable_charges": [1, -1], "further_charges_may_be_stable": true, "transition_levels": [{"charges": "+1/-1", "above_valence_band_eV": 3.77, "below_conduction_band_eV": 1.36}]}, "structure": {"cell": {"a": 13.778, "b": 5.53, "c": 13.901, "beta": 120.34}, "sites": [["Ta", "4e", 0.0587, 0.2472, 0.3578], ["Ta", "4e", 0.4413, 0.7486, 0.7991], ["V", "4e", 0.1544, 0.7406, 0.562], ["V", "4e", 0.3457, 0.2424, 0.9076], ["O", "4e", 0.0054, 0.5197, 0.2604], ["O", "4e", 0.0768, 0.7452, 0.1268], ["O", "4e", 0.1194, 0.5251, 0.9724], ["O", "4e", 0.128, 0.0237, 0.9925], ["O", "4e", 0.2045, 0.248, 0.3654], ["O", "4e", 0.2953, 0.7425, 0.1611], ["O", "4e", 0.3749, 0.522, 0.3669], ["O", "4e", 0.378, 0.0234, 0.3509], ["O", "4e", 0.423, 0.2371, 0.5499], ["O", "4e", 0.4971, 0.0192, 0.757]], "relaxed_in": "r²SCAN", "starting_structure": "a calculated one from the Materials Project"}, "ground_state": {"method": "r²SCAN", "program": "our DFT code", "energy_above_hull_meV_per_atom": 0, "magnetic_order": "none"}, "notes_on_the_results": {"notes": ["Charges from +1 to −3 were calculated, in a supercell of 112 atoms whose images lie 11.1 Å apart. There, at one mean-value k-point, away from Γ, VASP relaxed 22 defect structures with PBEsol, and then, with r²SCAN, the best at each charge that the defect held. A relaxation stops, often at its first step in the second functional, once it is predicted to gain under 4 meV more in the first or 8 meV in the second, and that gain is counted. One that runs out of steps may have up to 50 meV left. The size correction (after Kumagai and Oba) uses a static permittivity of 25 to 44 by axis. Of two sites it is on the one that is lowest at a charge of +1, by 0.00 eV in PBEsol. Its other charges were started only there, and on another site its levels may differ.", "VASP then ran DD-RSH-CAM on five of the defect's structures and on the perfect cell, with the atoms held. Those are the states that were stable in r²SCAN or might become so, with any other spin that lay lowest in PBEsol but that neither of the two could hold, and the hybrid hasn't tested any other charge. The valence-band top is the perfect cell's highest level, moved by r²SCAN's step from its k-point to the true top, and the gap of 5.1 eV is DD-RSH-CAM's by our DFT code. These values leave out spin–orbit coupling, which hardly changes the ground state's gap. DD-RSH-CAM's share of exact exchange falls from 100% at short range to 23% at long range, which is the inverse of the crystal's electronic permittivity, and is half way between at 0.4 Å. Where a band edge is made of d levels whose shell isn't full, DD-RSH-CAM's gap can be far too wide: by 1 to 3 eV in the monoxides from MnO to NiO (Liu et al., 2020, J. Phys.: Condens. Matter 32, 015502). In our tests it is 0.7 eV too wide in TiO₂, whose shell is empty, and in LiCoO₂, whose cobalt has no moment, it is 6.5 eV where HSE06 gives 4.2.", "As the Fermi level rises through the gap, the defect's charge goes from +1 to −1. (+1/−1) lies 3.77 eV above the valence-band top and 1.36 eV below the conduction-band bottom. It takes more than one electron at once (negative U), and there the charge 0 lies 0.24 eV higher.", "Counting from the valence-band top, the study from r²SCAN's energies, in HSE06's gap of 3.6 eV, has (+1/0) at 3.17 eV. That puts (+1/0) 0.43 eV below HSE06's conduction-band bottom. That study's energy at a charge of 0 isn't plain r²SCAN's, whose self-interaction tends to spread a carrier. The trapped electron's energy is taken from its orbital, as calculated in the same structure without that carrier. Not all of that study's levels are settled.", "At a charge of +1, it has 6 O at 1.82 to 2.02 Å, where Ta had 6 O at 1.90 to 2.05 Å. At a charge of −1, with two unpaired electrons and 85% of the atoms' spin on two V, it has 6 O at 1.87 to 1.99 Å, where Ta had 6 O at 1.90 to 2.05 Å.", "At a charge of −1, DD-RSH-CAM leaves a force of 6.2 eV/Å, net of any in the perfect cell, on an atom, so that state might gain up to some tenths of an eV by relaxing. With self-interaction taken out, the study in r²SCAN traps an electron 0.43 eV from the conduction-band bottom, at a charge of 0. Methods can differ by half an eV or more on such a carrier, even on one structure.", "Where W has a partly filled d or f shell, its levels are less sure, since its structures and spins come from semilocal functionals, and a hybrid too can misplace such a shell. At a charge of −1 the extra electrons spread widely from each of the search's usual starting structures that settled in PBEsol, whose conduction band lies too low. So four distorted starting structures were relaxed again at a k-point where that band lies 0.26 eV higher. None gave a settled structure with those electrons localised in the gap. A DX centre isn't ruled out.", "No starting structure put a second electron into the first one's distortion, so a state with two may lie lower than any here, which would deepen its level or add one."]}, "run_times": {"this_property": ["Our DFT code, r²SCAN DFPT permittivity and Born charges with their ground state (56 atoms, 16 k-points, further k-points of its own for the field's response): 1.9 min on 16 vCPUs (AMD EPYC).", "Our DFT code, RPA@r²SCAN dielectric matrix at one q-point with its ground state (56 atoms, 2 k-points, 3,813 empty bands, 100 eV screening cutoff): 9.1 min on 16 vCPUs (AMD EPYC).", "Our DFT code, DD-RSH-CAM single point (56 atoms, 8 k-points): 6.3 min on 32 vCPUs (AMD EPYC).", "Our DFT code, HSE06 single point (56 atoms, 8 k-points): 3.6 min on 32 vCPUs (AMD EPYC).", "Our DFT code, r²SCAN single point with band energies (56 atoms, 30 k-points, bands at 4 k-points): 22 s on 16 vCPUs (AMD EPYC).", "Our DFT code, r²SCAN DFPT Γ-point phonons, permittivity and Born charges with their ground state (56 atoms, 16 k-points, further k-points of its own for the field's response): 8.1 min on 16 vCPUs (AMD EPYC).", "pydefect, finite-size charge corrections, 35 runs: 2 to 5 s each on 4 vCPUs, summing to 89 s.", "Its runs, timed or not, include those on the perfect crystal, and the semilocal search for the defect's structures."]}}